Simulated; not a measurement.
{"formula": "Zn2In2O5", "space_group": "R3m", "property": "orbital make-up of the electronic states", "method": {"name": "r²SCAN, with Löwdin's projections of the states", "program": "our DFT code", "known_error": "In our tests on 61 crystals, our DFT code and VASP agreed within 0.05 eV on a centre and 1 point on a share nine times in ten, but another choice of orbitals often changes a share by 10 to 60% of itself, and typically moves a centre by 0.1 eV, or by 0.3 for an early metal's d and 0.7 for a metal's p."}, "notes": ["Our DFT code projects the states on free atoms' orbitals, made orthogonal by Löwdin's method, and our own script averages over energy, so counts and shares are approximate.", "A shell's centre is the mean energy of the middle 80% of its filled states, over all its element's atoms, and its marks are the means around their 10% and 90% points. Its count includes its share of the bonds, so a formally empty shell has one too.", "What a shell has below the lowest energy that is counted, as in the 2s bands of N, O and F, is left out, so its count can be short.", "In our tests against measurement (in arXiv:1505.05245 and arXiv:2007.11150), r²SCAN put the d states of Zn and Cd 1.6 to 3.2 eV too high.", "Energies are from the valence-band top, and states are counted down to −12 eV, or −17 for Zn 3d and In 5s. A shell may have gaps between its marks, so its centre is a mean and needn't be a level. Weight in a distant band can pull a mark far out, and the centre too.", "The shares of the highest filled and the lowest empty state are means over any states that are degenerate with them. Those within 0.3 eV can differ, since a flatter band nearby can outweigh that state.", "These states are calculated without spin–orbit coupling, which would split In 5p.", "The remaining notes are on the crystal's structure and ground state.", "The gap of an oxide of Zn, Cd, In or tetravalent Sn in r²SCAN is often half the real one."], "caution": "Some of these results are doubtful; see the notes after them.", "structure": {"cell": {"a": 3.433, "c": 34.108}, "sites": [["Zn", "3a", 0, 0, 0], ["Zn", "3a", 0, 0, 0.1592], ["In", "3a", 0, 0, 0.4132], ["In", "3a", 0, 0, 0.5793], ["O", "3a", 0, 0, 0.0805], ["O", "3a", 0, 0, 0.2165], ["O", "3a", 0, 0, 0.3495], ["O", "3a", 0, 0, 0.4772], ["O", "3a", 0, 0, 0.9429]], "relaxed_in": "r²SCAN", "starting_structure": "a calculated one from the Alexandria database"}, "values": {"filled_shells": {"Zn 3d": {"electrons_per_atom": 9.9, "centre_eV": -4.13, "lower_mark_eV": -4.9, "upper_mark_eV": -2.0}, "In 5s": {"electrons_per_atom": 0.5, "centre_eV": -4.83, "lower_mark_eV": -6.3, "upper_mark_eV": -2.7}, "In 5p": {"electrons_per_atom": 0.7, "centre_eV": -3.22, "lower_mark_eV": -5.2, "upper_mark_eV": -1.3}, "O 2p": {"electrons_per_atom": 5.1, "centre_eV": -2.29, "lower_mark_eV": -4.9, "upper_mark_eV": -0.3}}, "shares_within_0.3_eV_of_the_valence_band_top_percent": {"O 2p": 84, "Zn 3d": 12, "the rest": 3}, "shares_within_0.3_eV_of_the_conduction_band_bottom_percent": {"In 5s": 34, "O 2p": 10, "In 5p": 2, "Zn 3d": 1, "the rest": 53}, "shares_of_the_highest_filled_state_percent": {"O 2p": 79, "Zn 3d": 19, "the rest": 2}, "shares_of_the_lowest_empty_state_percent": {"In 5s": 38, "O 2p": 3, "the rest": 59}}, "ground_state": {"method": "r²SCAN", "program": "our DFT code", "energy_above_hull_meV_per_atom": 94, "magnetic_order": "none"}, "notes_on_the_results": {"notes": ["The rest of the states lies in shells that aren't named, such as most elements' outer s, or in no orbital, as between the atoms. At the conduction-band bottom it is so large that the named shells are a poor description. Most metals' empty p shells aren't projected on, so their neighbours' counts and shares take in part of that weight."]}, "run_times": {"this_property": ["Our DFT code, r²SCAN single point with density of states (9 atoms, 9×9×9 k-mesh, 19×19×19 k-mesh for the density of states): 32 s on 16 vCPUs (AMD EPYC)."]}}